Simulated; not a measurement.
{"formula": "C5H12MnN2O9", "space_group": "P-1", "property": "Bader charges", "method": {"name": "r²SCAN+U+rVV10 (U = 1.7 eV on Mn), with Bader's analysis of the density", "program": "our DFT code", "known_error": "In our tests on over 100 crystals, our DFT code's and VASP's mean charges of an element differed by 0.01 e in the median, and by about 0.3 e at most, in perchlorates, where our DFT code's match a calculation with all the electrons."}, "notes": ["Sites are numbered by element in the order of the structure's list, and are given only where an element's atoms differ by 0.05 e or more.", "A Bader charge is not an oxidation state: in a salt it's usually smaller, and in an alloy it also counts how the atoms share the space.", "Our own script averages the atoms' charges, and gives any maximum of the density on a bond between two like atoms of a non-metal or metalloid to those atoms.", "The remaining notes are on the crystal's structure and ground state.", "In our tests on oxides of divalent Mn or Ni, the gap in r²SCAN with a U was mostly too narrow, by up to 1.8 eV.", "r²SCAN+U+rVV10 can choose the wrong magnetic order, or give one to a crystal that really has none."], "caution": "The crystal's structure or ground state is in some doubt; see the notes after the results.", "values": {"mean_charges_e": {"N": -0.79, "H": 0.59, "Mn": 1.61, "C": 0.88, "O": -1.28}, "charges_of_unlike_sites_e": {"N1": -0.82, "N2": -0.76, "H1": 0.64, "H2": 0.63, "H3": 0.15, "H4": 0.62, "H5": 0.56, "H6": 0.64, "H7": 0.63, "H8": 0.64, "H9": 0.64, "H10": 0.63, "H11": 0.65, "H12": 0.63, "C1": 0.43, "C2": 0.46, "C3": 1.75, "C4": 1.76, "C5": -0.01, "O1": -1.29, "O2": -1.29, "O3": -1.27, "O4": -1.29, "O5": -1.27, "O6": -1.25, "O7": -1.29, "O8": -1.24, "O9": -1.29}, "mean_basin_volumes_Å3": {"N": 12.6, "H": 2.1, "Mn": 10.4, "C": 7.4, "O": 17.5}}, "structure": {"cell": {"a": 7.214, "b": 7.044, "c": 11.92, "alpha": 104.99, "beta": 92.92, "gamma": 112.78}, "sites": [["N", "2i", 0.2004, 0.2746, 0.6711], ["N", "2i", 0.2369, 0.3182, 0.5712], ["H", "2i", 0.0762, 0.7269, 0.8138], ["H", "2i", 0.1478, 0.6848, 0.9294], ["H", "2i", 0.2621, 0.8564, 0.4535], ["H", "2i", 0.2437, 0.4262, 0.9364], ["H", "2i", 0.3229, 0.2937, 0.729], ["H", "2i", 0.3453, 0.5861, 0.0615], ["H", "2i", 0.3502, 0.0991, 0.1281], ["H", "2i", 0.3297, 0.5198, 0.2403], ["H", "2i", 0.3258, 0.7714, 0.6172], ["H", "2i", 0.3752, 0.7514, 0.2344], ["H", "2i", 0.4523, 0.2645, 0.0556], ["H", "2i", 0.4363, 0.1096, 0.3475], ["Mn", "1a", 0, 0, 0], ["Mn", "1h", 0.5, 0.5, 0.5], ["C", "2i", -0.0013, 0.1999, 0.6765], ["C", "2i", 0.0557, 0.2719, 0.5091], ["C", "2i", 0.0569, 0.3081, 0.3914], ["C", "2i", 0.0795, 0.8651, 0.2215], ["C", "2i", 0.1006, 0.8046, 0.4276], ["O", "2i", 0.0496, 0.1517, 0.8602], ["O", "2i", 0.0475, 0.7231, 0.8934], ["O", "2i", 0.1096, 0.7423, 0.6717], ["O", "2i", 0.231, 0.3879, 0.3624], ["O", "2i", 0.2697, 0.9343, 0.223], ["O", "2i", 0.3181, 0.5796, 0.9785], ["O", "2i", 0.3232, 0.1726, 0.0744], ["O", "2i", 0.4229, 0.6364, 0.2137], ["O", "2i", 0.4544, 0.7882, 0.5865]], "relaxed_in": "r²SCAN+U+rVV10 (U = 1.7 eV on Mn)", "starting_structure": "a measured one from the Crystallography Open Database"}, "ground_state": {"method": "r²SCAN+U+rVV10", "program": "our DFT code", "energy_above_hull_meV_per_atom": 111, "magnetic_order": "ferrimagnetic", "kind_of_order_is_decided_in_this_method": false}, "notes_on_the_results": {"notes": ["The basins leave out 4% of the cell, where the density is under 0.001 electrons per bohr³.", "The remaining notes are on the crystal's structure and ground state.", "Its volume ends 7% smaller than in the measured structure from which it began. The calculation leaves out thermal and zero-point expansion.", "The magnetic order is undecided, since the lowest states are too close to rank with confidence. Its opposed Mn moments are equal, as in an antiferromagnet, and it counts as ferrimagnetic only because no symmetry relates their sites."]}, "run_times": {"this_property": ["Our DFT code, r²SCAN+U+rVV10 single point with Bader charges (58 atoms, 96 k-points, spin-polarised): 2.6 min on 16 vCPUs (AMD EPYC)."]}}